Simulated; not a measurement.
{"material": "amorphous SiO₂/largely crystalline HfO₂ with an oxide layer of 75% B and 25% In", "family": "dipole layers between amorphous silica and largely crystalline hafnia", "design": {"dopant": "B", "codopant": "In", "share": 25}, "added_cations_1e14_per_cm2": {"B": 5.44, "In": 1.81}, "method": "Learned potentials made this structure. NEP89 quenched the two films, and PET-MAD relaxed them, and then, with every mass set to 25 u, melted the middle of the stack at 5000 K, held it at 3200 K for 4.5 ps, cooled it to 1400 K in 9 ps and then to 100 K, and relaxed it. r²SCAN at 500 eV (PAW, Γ point, dipole correction) then relaxed it for up to 12 steps, towards 0.12 eV/Å. Atoms tagged 0 stayed where the potentials put them, and those tagged 2 moved as one body. The undoped stacks' and crystalline oxides' values were calculated beforehand in the DFT code, with the same PAW files. A threshold shift is the vacuum step of a blank, which is the same stack with a layer of HfO₂, less this stack's.", "check_against_measurements": "This method missed its check: for six elements, differences between mean shifts were 0.32 V off, where 0.25 was allowed and predicting no change gives 0.44. That supports a large change's direction, and not its size. The other quantities are unchecked. No measured shift was compared for B. No measured shift was compared for In.", "limits": "There is no silicon channel, gate metal or fixed charge, and the layer was put at the interface by hand. The potentials have no explicit long-range electrostatics. PET-MAD's energies favour large dipoles more than r²SCAN's do, so it probably exaggerates differences between layers. The slab's free faces can set its gap. The melt's height is fixed by an assumed volume for each oxide, which the added thickness mostly repeats.", "note": "This is one small glass. Its step scatters from glass to glass by 0.6 to 1.2 V, depending on the layer, so only the mean of many is a prediction. A state's shares are as the DFT code divides it among the atoms, and another division would give other shares.", "zero_of_the_shifts": "The blank only adds HfO₂ to HfO₂, which should shift nothing, yet its vacuum step lies 0.26 ± 0.05 V from that of the stack with no layer, for an unknown cause. So the zero of these shifts is unsure by about that much, and those from the blank were mostly more negative than the measured ones. This layer's mean shift is negative from the blank and positive from the stack with no layer, so the calculation doesn't show which way it moves a threshold.", "threshold_shift_of_all_cells_V": {"mean": -0.153, "standard_error": 0.076, "cells": 126, "mean_from_the_stack_with_no_layer": 0.111}, "r2SCAN": {"vacuum_step_hafnia_less_silica_eV": -0.342, "slab_gap_eV": 3.693, "highest_filled_state_shares": {"Si": 0.0, "O": 0.94, "Hf": 0.04, "B": 0.01, "In": 0.01}, "lowest_empty_state_shares": {"Si": 0.01, "O": 0.52, "Hf": 0.15, "B": 0.03, "In": 0.3}, "threshold_shift_V": -1.285, "largest_force_left_eV_per_angstrom": 0.043, "dopants": {"B": {"effective_coordination_number": 2.95, "oxygen_bond_angstrom": 1.369, "share_of_its_oxygens_on_Si": 0.07, "share_of_its_oxygens_on_Hf": 0.64}, "In": {"effective_coordination_number": 4.9, "oxygen_bond_angstrom": 2.144, "share_of_its_oxygens_on_Si": 0.0, "share_of_its_oxygens_on_Hf": 0.8}}, "Si_O_Si_bridges": 46, "oxygens_on_one_Si": 4, "O_O_bonds": 0}, "structure_from_the_learned_potentials": {"cell_angstrom": [10.5, 10.5, 29.0], "elements": "Si Si O O Si O O Si O Si Si Si O O O O Si Si O O O O Si O O O O O Si O Si O O O O O Si O Si O Si O O O O O O O O O Si O Si Si Si Si O Si O O O O O Si Si O O O O O O Si O O O O O O Hf O O O O O Hf O O Hf O Hf O O Hf O O O Hf Hf O Hf Hf O O Hf O O O O Hf Hf O Hf Hf Hf O O O O Hf O O O O O O O Hf O Hf Hf O O Hf O O O O Hf Hf Hf O Hf O O B O O In O In O O B O B O B O B O B O O O", "tags": "10011110111001011101001010100101101010011100011111101000111000010011101011221221211222222111112112122221121222212121111222111111212221212121112211111111111111111111", "positions_angstrom": [[7.307, 4.431, 13.176], [10.06, 7.42, 6.44], [2.42, 7.739, 7.579], [3.636, 8.145, 9.926], [0.521, 0.158, 13.958], [0.645, 3.519, 9.55], [6.277, 5.746, 10.157], [6.4, 3.985, 6.987], [5.601, 10.252, 10.648], [2.444, 1.549, 12.063], [8.359, 2.43, 11.472], [7.18, 6.887, 6.134], [9.618, 8.591, 7.492], [4.038, 1.339, 12.117], [2.889, 2.609, 8.503], [0.615, 9.338, 10.0], [0.614, 3.563, 11.159], [7.566, 4.898, 9.65], [6.654, 5.325, 6.044], [0.254, 5.06, 11.634], [2.307, 5.9, 5.783], [6.117, 7.909, 5.403], [5.085, 5.256, 11.163], [0.992, 3.598, 6.977], [4.196, 4.287, 10.172], [8.722, 7.001, 5.574], [9.854, 7.555, 11.581], [6.251, 1.048, 8.551], [8.091, 9.01, 7.857], [5.848, 4.582, 12.465], [3.432, 8.661, 8.429], [1.985, 0.793, 10.718], [1.851, 0.928, 13.421], [0.709, 1.144, 8.424], [7.716, 3.568, 10.559], [4.889, 4.062, 7.556], [9.455, 6.014, 11.419], [2.571, 5.163, 8.257], [4.986, 8.916, 6.028], [1.904, 7.99, 11.897], [1.503, 0.063, 9.366], [0.022, 9.819, 12.625], [0.806, 8.001, 5.536], [0.138, 6.085, 7.201], [6.625, 2.439, 6.406], [6.056, 0.422, 13.172], [7.832, 1.043, 10.883], [8.324, 5.492, 12.472], [9.96, 2.485, 11.578], [8.875, 5.807, 9.909], [3.476, 7.904, 11.511], [2.778, 10.134, 8.422], [0.484, 8.713, 11.526], [1.266, 2.675, 8.312], [3.678, 4.028, 8.623], [6.469, 0.862, 6.926], [4.182, 6.466, 11.775], [4.935, 10.498, 12.086], [7.836, 2.836, 12.988], [7.447, 4.266, 8.186], [7.717, 10.283, 6.87], [4.834, 8.659, 7.635], [3.55, 8.438, 5.342], [6.881, 0.251, 9.831], [1.484, 5.181, 7.031], [7.299, 7.582, 7.62], [1.983, 3.096, 11.883], [7.801, 9.508, 9.355], [9.995, 1.299, 14.522], [5.354, 0.035, 6.001], [4.18, 9.096, 12.388], [2.321, 7.546, 5.964], [7.389, 0.628, 15.082], [5.173, 2.605, 15.956], [3.635, 4.317, 23.607], [6.08, 7.812, 23.655], [1.169, 6.102, 18.588], [6.4, 6.06, 21.843], [7.517, 0.812, 22.123], [6.648, 5.98, 16.903], [3.679, 6.056, 21.646], [10.331, 7.799, 20.184], [2.679, 7.783, 20.058], [8.934, 9.559, 21.646], [7.518, 4.311, 22.129], [8.888, 7.812, 23.604], [3.634, 0.812, 23.598], [2.268, 7.809, 22.124], [6.075, 0.807, 23.648], [8.777, 2.636, 15.358], [7.158, 7.75, 19.944], [1.41, 9.321, 18.255], [1.338, 8.258, 16.488], [7.605, 4.424, 14.79], [8.882, 0.814, 23.599], [0.163, 6.678, 16.14], [5.06, 1.429, 17.538], [10.182, 6.059, 23.232], [6.767, 0.123, 17.297], [2.269, 4.311, 22.129], [4.933, 9.557, 23.226], [6.399, 2.562, 21.84], [1.154, 9.56, 21.845], [3.214, 5.898, 19.339], [7.537, 0.832, 20.035], [6.079, 4.307, 23.658], [1.446, 2.628, 17.416], [8.927, 2.565, 21.646], [4.931, 6.058, 23.234], [2.265, 0.812, 22.127], [3.678, 2.568, 21.648], [9.986, 5.934, 19.681], [7.52, 7.809, 22.128], [8.491, 2.599, 19.275], [1.15, 6.059, 21.837], [4.966, 10.133, 18.849], [8.841, 9.46, 18.5], [2.188, 0.687, 20.024], [1.328, 2.539, 19.44], [8.886, 4.317, 23.604], [3.682, 9.557, 21.642], [1.148, 2.56, 21.837], [6.274, 2.715, 18.71], [4.839, 6.965, 18.56], [4.462, 4.699, 14.993], [3.155, 1.002, 16.934], [3.173, 9.569, 19.422], [2.256, 4.228, 20.087], [10.181, 9.559, 23.234], [6.644, 6.013, 18.962], [0.83, 7.807, 23.654], [0.824, 0.812, 23.656], [4.93, 2.56, 23.233], [4.007, 2.571, 18.856], [0.829, 4.308, 23.654], [10.175, 1.283, 19.552], [3.638, 7.81, 23.597], [7.011, 9.638, 19.2], [10.18, 2.56, 23.231], [8.652, 5.869, 16.12], [10.226, 3.82, 19.318], [10.35, 9.668, 19.651], [6.404, 9.558, 21.835], [8.928, 6.062, 21.646], [2.497, 2.153, 16.635], [3.183, 5.083, 17.467], [7.551, 9.179, 13.687], [4.577, 6.215, 16.391], [8.734, 6.162, 18.158], [1.238, 4.822, 16.819], [8.34, 7.162, 14.657], [7.901, 9.001, 16.026], [7.415, 10.26, 16.186], [9.93, 4.217, 15.833], [5.108, 3.339, 19.149], [8.52, 2.372, 17.248], [7.98, 8.424, 14.76], [3.12, 7.695, 16.158], [4.214, 3.483, 15.487], [0.841, 9.597, 15.133], [7.025, 10.411, 13.918], [5.073, 4.644, 19.529], [7.768, 4.478, 19.964], [2.852, 3.048, 15.631]]}, "structure_after_r2SCAN": {"cell_angstrom": [10.5, 10.5, 29.0], "elements": "Si Si O O Si O O Si O Si Si Si O O O O Si Si O O O O Si O O O O O Si O Si O O O O O Si O Si O Si O O O O O O O O O Si O Si Si Si Si O Si O O O O O Si Si O O O O O O Si O O O O O O Hf O O O O O Hf O O Hf O Hf O O Hf O O O Hf Hf O Hf Hf O O Hf O O O O Hf Hf O Hf Hf Hf O O O O Hf O O O O O O O Hf O Hf Hf O O Hf O O O O Hf Hf Hf O Hf O O B O O In O In O O B O B O B O B O B O O O", "tags": "10011110111001011101001010100101101010011100011111101000111000010011101011221221211222222111112112122221121222212121111222111111212221212121112211111111111111111111", "positions_angstrom": [[7.216, 4.357, 13.149], [10.06, 7.42, 6.44], [2.42, 7.739, 7.579], [3.617, 8.121, 9.913], [0.385, 0.095, 13.857], [0.654, 3.519, 9.552], [6.238, 5.732, 10.151], [6.4, 3.985, 6.987], [5.517, 10.235, 10.593], [2.376, 1.491, 12.074], [8.288, 2.388, 11.444], [7.18, 6.887, 6.134], [9.618, 8.591, 7.492], [3.971, 1.3, 12.119], [2.889, 2.609, 8.503], [0.594, 9.284, 9.922], [0.575, 3.535, 11.161], [7.519, 4.859, 9.666], [6.654, 5.325, 6.044], [0.234, 5.031, 11.653], [2.307, 5.9, 5.783], [6.117, 7.909, 5.403], [5.037, 5.244, 11.152], [0.992, 3.598, 6.977], [4.166, 4.264, 10.169], [8.722, 7.001, 5.574], [9.798, 7.503, 11.539], [6.251, 1.048, 8.551], [8.091, 9.01, 7.857], [5.774, 4.547, 12.437], [3.432, 8.661, 8.429], [1.937, 0.743, 10.716], [1.766, 0.834, 13.404], [0.709, 1.144, 8.424], [7.595, 3.497, 10.531], [4.889, 4.062, 7.556], [9.417, 5.953, 11.431], [2.571, 5.163, 8.257], [4.986, 8.916, 6.028], [1.842, 7.965, 11.854], [1.48, 0.038, 9.35], [-0.073, 9.814, 12.481], [0.806, 8.001, 5.536], [0.138, 6.085, 7.201], [6.625, 2.439, 6.406], [6.022, 0.371, 13.094], [7.791, 0.984, 10.878], [8.281, 5.378, 12.45], [9.885, 2.48, 11.522], [8.852, 5.721, 9.92], [3.416, 7.879, 11.493], [2.778, 10.134, 8.422], [0.419, 8.669, 11.45], [1.266, 2.675, 8.312], [3.678, 4.028, 8.623], [6.469, 0.862, 6.926], [4.123, 6.444, 11.755], [4.87, 10.466, 12.046], [7.742, 2.764, 12.949], [7.447, 4.266, 8.186], [7.717, 10.283, 6.87], [4.834, 8.659, 7.635], [3.55, 8.438, 5.342], [6.834, 0.214, 9.827], [1.484, 5.181, 7.031], [7.299, 7.582, 7.62], [1.917, 3.036, 11.906], [7.762, 9.477, 9.352], [9.854, 1.232, 14.384], [5.354, 0.035, 6.001], [4.123, 9.066, 12.368], [2.321, 7.546, 5.964], [7.294, 0.494, 15.022], [4.901, 2.463, 15.816], [3.337, 4.069, 23.471], [5.782, 7.563, 23.519], [0.918, 5.827, 18.492], [6.102, 5.811, 21.706], [7.219, 0.563, 21.986], [6.427, 5.882, 16.784], [3.381, 5.808, 21.51], [10.072, 7.562, 20.081], [2.394, 7.534, 19.926], [8.636, 9.311, 21.51], [7.219, 4.062, 21.992], [8.59, 7.564, 23.467], [3.336, 0.564, 23.462], [1.97, 7.56, 21.988], [5.777, 0.559, 23.511], [8.598, 2.502, 15.283], [6.873, 7.527, 19.826], [1.125, 9.104, 18.134], [1.13, 8.142, 16.337], [7.42, 4.315, 14.759], [8.583, 0.565, 23.463], [-0.055, 6.574, 16.058], [4.769, 1.222, 17.36], [9.884, 5.811, 23.096], [6.479, -0.078, 17.162], [1.97, 4.062, 21.993], [4.635, 9.309, 23.09], [6.101, 2.313, 21.704], [0.856, 9.312, 21.708], [2.957, 5.665, 19.23], [7.239, 0.585, 19.897], [5.781, 4.058, 23.522], [1.182, 2.444, 17.272], [8.629, 2.316, 21.51], [4.632, 5.81, 23.098], [1.967, 0.563, 21.991], [3.38, 2.319, 21.512], [9.751, 5.692, 19.591], [7.222, 7.561, 21.992], [8.216, 2.362, 19.174], [0.851, 5.811, 21.701], [4.656, 9.918, 18.69], [8.52, 9.218, 18.367], [1.929, 0.459, 19.888], [1.06, 2.301, 19.308], [8.588, 4.069, 23.468], [3.383, 9.309, 21.506], [0.85, 2.312, 21.701], [5.998, 2.478, 18.549], [4.591, 6.763, 18.465], [4.218, 4.587, 14.871], [2.882, 0.839, 16.696], [2.892, 9.325, 19.317], [1.989, 3.985, 19.953], [9.882, 9.311, 23.097], [6.392, 5.796, 18.849], [0.532, 7.559, 23.518], [0.526, 0.563, 23.52], [4.632, 2.312, 23.097], [3.722, 2.362, 18.676], [0.53, 4.059, 23.518], [9.906, 1.031, 19.427], [3.339, 7.562, 23.46], [6.685, 9.409, 19.068], [9.881, 2.312, 23.095], [8.453, 5.758, 16.046], [9.951, 3.566, 19.234], [10.029, 9.422, 19.511], [6.106, 9.31, 21.698], [8.629, 5.813, 21.51], [2.228, 2.006, 16.465], [2.964, 4.932, 17.324], [7.5, 9.095, 13.555], [4.355, 6.097, 16.29], [8.497, 5.93, 18.077], [1.033, 4.643, 16.692], [8.173, 7.022, 14.526], [7.634, 8.815, 15.902], [7.203, 10.088, 16.094], [9.727, 4.091, 15.749], [4.835, 3.116, 18.984], [8.32, 2.164, 17.139], [7.821, 8.285, 14.631], [2.927, 7.604, 16.054], [3.959, 3.37, 15.362], [0.622, 9.485, 14.996], [6.978, 10.316, 13.825], [4.808, 4.417, 19.381], [7.475, 4.229, 19.834], [2.583, 2.95, 15.499]]}, "run_times": ["melt and quench of 2 cells with the learned potential PET-MAD, 64 runs (164 atoms): 2,029 to 5,369 s each on 4 vCPUs (AMD EPYC, Intel Xeon).", "r²SCAN relaxation, 127 runs (164 atoms): 110 to 740 s each on 16 vCPUs (AMD EPYC, Intel Xeon).", "HSE06 single point, 4 runs (164 atoms): 589 to 679 s each on 16 vCPUs (AMD EPYC)."]}